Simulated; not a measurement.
{"formula": "C34H42Si4", "space_group": "P-1", "property": "Bader charges", "method": {"name": "r²SCAN+rVV10, with Bader's analysis of an all-electron density by linearised augmented plane waves (LAPW), on the structure that was relaxed by PAW", "program": "dft", "known_error": "We give no figure for the error by LAPW, which is used since the crystal has a C–C bond under 1.3 Å. How the electrons of a short C–C bond, triple or double, are divided between its two carbons is sensitive to the method and the basis, so those carbons' own charges are less sure than an element's mean."}, "notes": ["Sites are numbered by element in the order of the structure's list, and are given only where an element's atoms differ by 0.05 e or more.", "A Bader charge is not an oxidation state: in a salt it's usually smaller, and in an alloy it also counts how the atoms share the space.", "Our own script averages the atoms' charges, and gives any maximum of the density on a bond between two like atoms of a non-metal or metalloid to those atoms."], "caution": "The crystal's structure or ground state is in some doubt; see the notes after the results.", "structure": {"cell": {"a": 5.644, "b": 11.082, "c": 13.824, "alpha": 99.89, "beta": 93.33, "gamma": 103.6}, "sites": [["Si", "2i", 0.1702, 0.1129, 0.2162], ["Si", "2i", 0.1962, 0.696, 0.3873], ["C", "2i", 0.0158, 0.4057, 0.0563], ["C", "2i", 0.0156, 0.3258, 0.7234], ["C", "2i", 0.0048, 0.7007, 0.4932], ["C", "2i", 0.0389, 0.311, 0.1099], ["C", "2i", 0.0878, 0.9742, 0.7244], ["C", "2i", 0.0732, 0.2298, 0.1546], ["C", "2i", 0.1965, 0.6096, 0.0085], ["C", "2i", 0.182, 0.341, 0.7881], ["C", "2i", 0.2124, 0.515, 0.0656], ["C", "2i", 0.2696, -0.0019, 0.1214], ["C", "2i", 0.3413, 0.5604, 0.3825], ["C", "2i", 0.3978, 0.7167, 0.0182], ["C", "2i", 0.3856, 0.3594, 0.8584], ["C", "2i", 0.3998, 0.2674, 0.9176], ["C", "2i", 0.4242, 0.5332, 0.1309], ["C", "2i", 0.4322, 0.201, 0.3102], ["C", "2i", 0.4334, 0.8476, 0.3973], ["H", "2i", -0.0827, 0.7794, 0.4986], ["H", "2i", 0.0417, 0.057, 0.7028], ["H", "2i", 0.1396, 0.3866, 0.5165], ["H", "2i", 0.127, 0.9152, 0.6587], ["H", "2i", 0.1323, 0.9589, 0.0577], ["H", "2i", 0.2105, 0.4704, 0.3517], ["H", "2i", 0.1159, 0.7105, 0.5628], ["H", "2i", 0.2558, 0.0079, 0.7749], ["H", "2i", 0.2466, 0.1855, 0.9113], ["H", "2i", 0.2987, 0.9187, 0.1538], ["H", "2i", 0.4977, 0.5708, 0.3391], ["H", "2i", 0.4079, 0.5572, 0.4577], ["H", "2i", 0.387, 0.7864, 0.9731], ["H", "2i", 0.3798, 0.2738, 0.3624], ["H", "2i", 0.4412, 0.0416, 0.0943], ["H", "2i", 0.3505, 0.9278, 0.4008], ["H", "2i", 0.436, 0.4615, 0.1739], ["H", "2i", 0.4389, 0.1346, 0.5363], ["H", "2i", 0.4113, 0.7533, 0.7249], ["H", "2i", 0.492, 0.1361, 0.3518], ["H", "2i", 0.5395, 0.8445, 0.3337]], "relaxed_in": "r²SCAN+rVV10", "starting_structure": "a measured one from the Crystallography Open Database"}, "values": {"mean_charges_e": {"Si": 2.98, "C": -0.37, "H": 0.02}, "charges_of_unlike_sites_e": {"C1": 0.08, "C2": -0.41, "C3": -0.74, "C4": -0.55, "C5": -0.76, "C6": -0.44, "C7": 0.01, "C8": -0.57, "C9": 0.02, "C10": -0.75, "C11": -0.76, "C12": 0.0, "C13": 0.07, "C14": 0.0, "C15": 0.01, "C16": -0.75, "C17": -0.75, "H1": 0.0, "H2": 0.02, "H3": 0.01, "H4": 0.01, "H5": 0.01, "H6": 0.02, "H7": 0.01, "H8": 0.01, "H9": 0.04, "H10": 0.02, "H11": 0.03, "H12": -0.01, "H13": 0.04, "H14": 0.01, "H15": 0.0, "H16": 0.0, "H17": 0.06, "H18": 0.0, "H19": 0.02, "H20": 0.0, "H21": 0.02}, "mean_basin_volumes_Å3": {"Si": 4.4, "C": 13.4, "H": 7.4}}, "ground_state": {"method": "r²SCAN+rVV10", "program": "dft", "energy_above_hull_meV_per_atom": 175, "magnetic_order": "none"}, "notes_on_the_results": {"notes": ["The basins leave out 5% of the cell, where the density is under 0.001 electrons per bohr³.", "The remaining notes are on the crystal's structure and ground state.", "The crystal's relaxation moved far from the starting structure.", "Its volume ends 10% smaller and its cell's a ends 7% shorter than in the measured structure from which it began. The calculation leaves out thermal and zero-point expansion.", "In our tests on crystals of molecules, so narrow a gap in r²SCAN+rVV10 was typically 25 to 40% narrower than HSE06's, which may itself be too narrow."]}, "run_times": {"this_property": ["r²SCAN+rVV10 all-electron LAPW single point with Bader charges (80 atoms, 56 k-points): 11 min on 16 vCPUs (Intel Xeon)."]}}